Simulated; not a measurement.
{"formula": "V2WMo2", "space_group": "R-3m", "property": "electron–phonon coupling and superconductivity", "method": {"name": "Harmonic phonons and their coupling to the electrons by linear response in r²SCAN, without spin–orbit coupling, and then the isotropic Eliashberg equations, with an assumed μ* of 0.13, the conventional value (arXiv:cond-mat/9604124), which we take at the phonons' root mean square energy", "program": "dft", "known_error": "In our tests on 39 superconductors it gave 0.3 to 5.5 times the measured transition temperature, and typically 1.3 times, on 20 its λ was typically 1.5 times the value inferred from experiment, and a few metals that hardly superconduct, or don't, got transitions of up to 12 K."}, "notes": ["The mesh of phonons stands for a supercell 13 Å wide. The electrons' smearing of 0.4 eV, with which the phonons were calculated, can hide a weak charge-density wave. For the sums over the Fermi surface, the phonons and their coupling were interpolated onto a much denser mesh.", "Spin–orbit coupling is left out, which may matter with W.", "A transition temperature of zero means that none was found down to 0.1 K."], "values": {"electron_phonon_coupling_lambda": 0.25, "lambda_by_the_element_that_moves": {"V": 0.1, "W": 0.05, "Mo": 0.1}, "three_lowest_branches_share_of_lambda_percent": 24, "most_strongly_coupled_share_of_the_zone_that_gives_half_of_lambda_percent": 42, "superconducting_temperature_K": 0.0, "superconducting_temperature_at_other_mu_star_K": {"0.10": 0, "0.16": 0}, "superconducting_temperature_anisotropic_K": 0.0, "sommerfeld_coefficient_with_phonon_enhancement_mJ_per_K2_per_mol_of_formula_units": 8.3, "states_of_both_spins_at_fermi_level_per_eV_per_atom": 0.56, "plasma_energy_eV": 6.0, "root_mean_square_fermi_speed_1e6_m_per_s": 0.6, "coupling_weighted_logarithmic_mean_phonon_energy_meV": 24, "coupling_weighted_root_mean_square_phonon_energy_meV": 27, "lambda_times_mean_square_phonon_energy_meV2": 180, "phonon_energy_below_which_half_of_lambda_lies_meV": 28, "highest_phonon_energy_meV": 38}, "structure": {"cell": {"a": 4.346, "c": 13.44}, "sites": [["V", "6c", 0, 0, 0.3979], ["W", "3a", 0, 0, 0], ["Mo", "6c", 0, 0, 0.2002]], "relaxed_in": "r²SCAN", "starting_structure": "a calculated one from the Alexandria database"}, "ground_state": {"method": "r²SCAN", "program": "dft", "energy_above_hull_meV_per_atom": 6, "magnetic_order": "none"}, "notes_on_the_results": {"notes": ["With an eighth of the points on the mesh for the Fermi surface, λ comes out within 1%. The density of states on the mesh for the Fermi surface is 4% below the converged one, so λ is probably about as much too low. The figure that is given for the states at the Fermi level is the converged one, and not the mesh's. The phonons' own mesh wasn't refined. The phonons were calculated directly at none of the wavevectors that would double the primitive cell, so an instability there could be missed."]}, "run_times": {"this_property": ["r²SCAN single point, 2 runs (5 atoms): 4 s (162 k-points) and 12 s (1,600 k-points) on 4 vCPUs (Intel Xeon).", "r²SCAN relaxation (5 atoms, 675 k-points, 2 steps): 10 s on 4 vCPUs (Intel Xeon).", "r²SCAN DFPT electron–phonon coupling with its ground state, Boltzmann resistivity and Eliashberg equations (5 atoms, 200 k-points, 25-point q-mesh, 5,400-point fine k- and q-mesh): 2.0 h on 32 vCPUs (Intel Xeon).", "Together these used 63 vCPU-hours."]}}